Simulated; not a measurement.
{"formula": "ScMgZn4", "space_group": "F-43m", "property": "electric field gradients and quadrupole couplings", "method": {"name": "r²SCAN", "program": "dft", "known_error": "In our tests on 74 crystals, 83 quadrupole couplings of various elements lay typically 10% from the measured ones, and within 25% four times in five, though small ones can be far off."}, "notes": ["The gradients are for atoms at rest. Vzz is the tensor's principal value of largest size. A coupling is the size of eQVzz/h, for the isotope's tabulated quadrupole moment Q (Stone, IAEA, INDC(NDS)-0833, 2021)."], "structure": {"cell": {"a": 7.316}, "sites": [["Sc", "4a", 0, 0, 0], ["Mg", "4c", 0.25, 0.25, 0.25], ["Zn", "16e", 0.6259, 0.6259, 0.6259]], "relaxed_in": "r²SCAN", "starting_structure": "a calculated one from the Alexandria database"}, "values": {"sites": {"Sc": {"Vzz_1e21_V_per_m2": 0.0}, "Mg": {"Vzz_1e21_V_per_m2": 0.0}, "Zn": {"Vzz_1e21_V_per_m2": 0.42, "asymmetry": 0.0, "Vzz_axis": "along ⟨111⟩", "isotope": "67Zn", "quadrupole_coupling_size_MHz": 1.25, "highest_NQR_line_MHz": 0.374}}}, "ground_state": {"method": "r²SCAN", "program": "dft", "energy_above_hull_meV_per_atom": 37, "magnetic_order": "none"}, "notes_on_the_results": {"notes": ["Among the atoms of Zn, Vzz lies along 4 different directions.", "The remaining notes are on the crystal's structure and ground state.", "The crystal lies 37 meV per atom above another structure of this formula, one built by analogy with a form of PrMgZn₄, in space group P6/mmm."]}, "run_times": {"this_property": ["r²SCAN single point with electric field gradients, 2 runs (6 atoms): 22 s (12×12×12 k-mesh) and 45 s (16×16×16 k-mesh) on 4 vCPUs (Intel Xeon)."]}}